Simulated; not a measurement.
{"material": "amorphous SiO₂/largely crystalline HfO₂ with an oxide layer of 50% Ga and 50% Sc", "family": "dipole layers between amorphous silica and largely crystalline hafnia", "design": {"dopant": "Ga", "codopant": "Sc", "share": 50}, "added_cations_1e14_per_cm2": {"Ga": 3.63, "Sc": 3.63}, "method": "Learned potentials made this structure. NEP89 quenched the two films, and PET-MAD relaxed them, and then, with every mass set to 25 u, melted the middle of the stack at 5000 K, held it at 3200 K for 4.5 ps, cooled it to 1400 K in 9 ps and then to 100 K, and relaxed it. r²SCAN at 500 eV (PAW, Γ point, dipole correction) then relaxed it for up to 12 steps, towards 0.12 eV/Å. Atoms tagged 0 stayed where the potentials put them, and those tagged 2 moved as one body. The undoped stacks' and crystalline oxides' values were calculated beforehand in the DFT code, with the same PAW files. A threshold shift is the vacuum step of a blank, which is the same stack with a layer of HfO₂, less this stack's.", "check_against_measurements": "This method missed its check: for six elements, differences between mean shifts were 0.32 V off, where 0.25 was allowed and predicting no change gives 0.44. That supports a large change's direction, and not its size. The other quantities are unchecked. No measured shift was compared for Ga. Measured with Sc alone, in other stacks: −0.05 V for a whole film of its oxide, with fixed charge taken out (Adachi et al., ECS Transactions 11(4), 157, 2007).", "limits": "There is no silicon channel, gate metal or fixed charge, and the layer was put at the interface by hand. The potentials have no explicit long-range electrostatics. PET-MAD's energies favour large dipoles more than r²SCAN's do, so it probably exaggerates differences between layers. The slab's free faces can set its gap. The melt's height is fixed by an assumed volume for each oxide, which the added thickness mostly repeats.", "note": "This is one small glass. Its step scatters from glass to glass by 0.6 to 1.2 V, depending on the layer, so only the mean of many is a prediction. A state's shares are as the DFT code divides it among the atoms, and another division would give other shares.", "zero_of_the_shifts": "The blank only adds HfO₂ to HfO₂, which should shift nothing, yet its vacuum step lies 0.26 ± 0.05 V from that of the stack with no layer, for an unknown cause. So the zero of these shifts is unsure by about that much, and those from the blank were mostly more negative than the measured ones. This layer's mean shift is negative from the blank and positive from the stack with no layer, so the calculation doesn't show which way it moves a threshold.", "threshold_shift_of_all_cells_V": {"mean": -0.052, "standard_error": 0.061, "cells": 126, "mean_from_the_stack_with_no_layer": 0.207}, "r2SCAN": {"vacuum_step_hafnia_less_silica_eV": -1.281, "slab_gap_eV": 4.049, "highest_filled_state_shares": {"Si": 0.01, "O": 0.95, "Hf": 0.04, "Ga": 0.0, "Sc": 0.01}, "lowest_empty_state_shares": {"Si": 0.06, "O": 0.54, "Hf": 0.02, "Ga": 0.32, "Sc": 0.05}, "threshold_shift_V": -0.551, "largest_force_left_eV_per_angstrom": 0.105, "dopants": {"Ga": {"effective_coordination_number": 4.02, "oxygen_bond_angstrom": 1.879, "share_of_its_oxygens_on_Si": 0.53, "share_of_its_oxygens_on_Hf": 0.4}, "Sc": {"effective_coordination_number": 4.95, "oxygen_bond_angstrom": 2.086, "share_of_its_oxygens_on_Si": 0.47, "share_of_its_oxygens_on_Hf": 0.53}}, "Si_O_Si_bridges": 41, "oxygens_on_one_Si": 14, "O_O_bonds": 0}, "structure_from_the_learned_potentials": {"cell_angstrom": [10.5, 10.5, 29.0], "elements": "Si O O O O Si O Si O O O O O O O O Si O O O O Si Si O Si Si Si Si O O O O O O O O O Si O O O Si Si O O O Si O Si Si Si Si O O Si O O O O O O O Si Si O O Si Si O Si O O Hf O O O Hf O O Hf O Hf Hf Hf O O O Hf Hf Hf O O O O O O O O O O O Hf O Hf Hf O O O Hf Hf O Hf O Hf O O O O O Hf Hf O O O O O Hf O O O O Hf Hf O Hf O O O O O O O Hf Hf O Ga O Ga O O O Sc Ga O O O O Sc Ga O Sc Sc O O", "tags": "11111001100110100000000001110111011111111100100110011011011010110000000121211111112121121212121212212222112111111121222221222111221221112222122211111111111111111111", "positions_angstrom": [[3.001, 7.274, 12.716], [6.03, 3.678, 11.617], [9.489, 3.659, 14.45], [5.631, 4.491, 14.164], [3.976, 0.045, 10.496], [8.188, 0.898, 7.012], [1.486, 5.811, 5.363], [2.633, 10.0, 11.209], [10.241, 9.46, 12.906], [5.612, 6.841, 7.36], [10.018, 4.666, 8.622], [8.521, 3.615, 10.615], [7.255, 2.413, 16.292], [2.063, 1.444, 7.983], [8.77, 9.364, 10.615], [3.98, 1.221, 6.034], [5.26, 0.381, 6.605], [0.76, 6.857, 7.678], [5.217, 0.581, 8.206], [10.128, 4.132, 6.116], [8.543, 2.496, 7.339], [6.962, 6.324, 8.158], [1.515, 7.2, 6.272], [6.756, 0.891, 6.2], [4.861, 9.972, 9.314], [0.91, 5.426, 11.413], [9.936, 2.769, 10.915], [8.974, 2.297, 13.789], [9.312, 0.175, 6.038], [7.332, 2.434, 13.571], [7.508, 5.527, 12.35], [2.76, 0.675, 14.864], [3.102, 7.544, 6.486], [7.633, 10.212, 13.013], [1.93, 6.021, 12.508], [2.607, 8.452, 11.643], [6.251, 9.411, 9.933], [5.946, 1.425, 16.274], [1.474, 10.266, 10.139], [10.448, 1.779, 9.676], [6.777, 5.465, 9.634], [5.911, 3.126, 13.175], [1.259, 4.335, 6.076], [4.125, 8.691, 8.621], [1.505, 5.814, 9.952], [7.865, 5.227, 7.293], [2.407, 1.551, 6.353], [9.447, 6.422, 14.283], [8.892, 6.452, 12.794], [0.943, 5.465, 8.499], [9.067, 4.085, 7.371], [7.751, 9.187, 9.365], [8.134, 7.845, 12.575], [0.387, 9.993, 7.902], [8.764, 9.332, 12.266], [4.696, 2.445, 16.188], [1.448, 0.438, 5.657], [9.605, 1.953, 12.293], [2.41, 0.522, 12.483], [7.754, 7.709, 8.591], [0.619, 3.822, 11.333], [8.077, 10.421, 8.357], [7.228, 4.561, 10.933], [3.728, 0.761, 13.575], [0.643, 8.482, 5.72], [5.111, 9.277, 6.281], [0.287, 9.986, 6.279], [4.492, 8.036, 7.164], [2.027, 2.975, 5.619], [0.948, 0.635, 8.903], [1.867, 4.512, 7.58], [4.627, 9.995, 13.164], [8.428, 9.671, 22.098], [6.155, 4.572, 17.823], [4.547, 9.664, 23.585], [5.898, 2.691, 19.607], [10.087, 0.918, 19.546], [1.552, 7.853, 18.253], [8.731, 1.003, 18.016], [2.017, 5.922, 17.735], [8.446, 9.543, 16.366], [4.785, 7.976, 19.39], [0.593, 0.91, 23.195], [2.057, 9.752, 17.748], [7.312, 0.922, 21.815], [8.762, 6.073, 19.972], [8.137, 6.269, 16.388], [5.844, 0.917, 23.209], [7.522, 6.223, 18.326], [3.185, 6.155, 22.104], [3.465, 9.574, 19.914], [1.738, 9.657, 23.623], [0.655, 9.555, 16.066], [4.547, 6.159, 23.586], [3.471, 6.237, 19.664], [1.739, 6.154, 23.623], [0.761, 2.614, 19.816], [6.992, 6.171, 23.637], [1.742, 2.656, 23.622], [0.794, 5.955, 19.557], [4.597, 4.414, 21.621], [0.595, 7.908, 23.2], [4.593, 0.912, 21.623], [0.594, 4.407, 23.199], [2.162, 2.589, 18.349], [3.295, 0.9, 18.09], [4.55, 2.666, 23.578], [6.385, 7.917, 17.98], [7.43, 2.738, 18.289], [10.441, 7.827, 19.582], [8.75, 4.323, 17.962], [4.747, 0.837, 19.515], [3.677, 6.08, 16.314], [10.106, 4.339, 19.503], [9.84, 0.922, 21.612], [3.413, 2.667, 20.0], [9.844, 7.916, 21.616], [4.597, 7.907, 21.626], [9.797, 9.671, 23.57], [5.844, 4.417, 23.211], [8.43, 6.17, 22.104], [9.042, 7.89, 18.179], [7.315, 7.919, 21.818], [6.993, 2.668, 23.631], [6.99, 9.668, 23.628], [8.694, 9.76, 19.966], [4.79, 4.52, 19.516], [5.976, 9.684, 19.717], [2.066, 0.907, 21.807], [9.798, 6.165, 23.577], [8.69, 2.668, 19.975], [8.428, 2.671, 22.1], [3.183, 9.658, 22.106], [0.743, 9.769, 19.454], [7.532, 9.592, 18.282], [9.76, 1.126, 14.721], [9.842, 4.419, 21.615], [2.07, 7.906, 21.814], [7.315, 4.424, 21.82], [2.066, 4.407, 21.809], [0.894, 4.126, 17.711], [9.8, 2.667, 23.572], [5.846, 7.914, 23.213], [3.183, 2.659, 22.101], [9.953, 6.117, 11.634], [4.068, 7.778, 15.616], [2.859, 7.905, 14.213], [9.74, 0.417, 16.446], [0.472, 6.335, 16.45], [5.971, 6.197, 19.765], [0.756, 1.112, 17.641], [0.984, 10.401, 14.141], [6.21, 9.571, 13.947], [5.918, 0.12, 15.401], [5.789, 7.735, 14.613], [4.616, 2.146, 13.323], [6.137, 0.83, 17.858], [4.868, 4.38, 16.25], [5.834, 6.242, 13.425], [3.458, 4.186, 17.926], [9.598, 4.921, 15.935], [9.5, 7.782, 16.036], [4.463, 6.66, 12.361], [3.806, 8.693, 17.231]]}, "structure_after_r2SCAN": {"cell_angstrom": [10.5, 10.5, 29.0], "elements": "Si O O O O Si O Si O O O O O O O O Si O O O O Si Si O Si Si Si Si O O O O O O O O O Si O O O Si Si O O O Si O Si Si Si Si O O Si O O O O O O O Si Si O O Si Si O Si O O Hf O O O Hf O O Hf O Hf Hf Hf O O O Hf Hf Hf O O O O O O O O O O O Hf O Hf Hf O O O Hf Hf O Hf O Hf O O O O O Hf Hf O O O O O Hf O O O O Hf Hf O Hf O O O O O O O Hf Hf O Ga O Ga O O O Sc Ga O O O O Sc Ga O Sc Sc O O", "tags": "11111001100110100000000001110111011111111100100110011011011010110000000121211111112121121212121212212222112111111121222221222111221221112222122211111111111111111111", "positions_angstrom": [[2.943, 7.148, 12.57], [5.961, 3.525, 11.408], [9.414, 3.484, 14.15], [5.567, 4.287, 13.915], [3.922, 0.036, 10.449], [8.188, 0.898, 7.012], [1.486, 5.811, 5.363], [2.611, 9.886, 11.128], [10.246, 9.199, 12.821], [5.612, 6.841, 7.36], [10.018, 4.666, 8.622], [8.475, 3.524, 10.48], [7.302, 2.097, 15.949], [2.063, 1.444, 7.983], [8.822, 9.32, 10.537], [3.98, 1.221, 6.034], [5.26, 0.381, 6.605], [0.76, 6.857, 7.678], [5.217, 0.581, 8.206], [10.128, 4.132, 6.116], [8.543, 2.496, 7.339], [6.962, 6.324, 8.158], [1.515, 7.2, 6.272], [6.756, 0.891, 6.2], [4.861, 9.972, 9.314], [0.855, 5.323, 11.346], [9.884, 2.692, 10.805], [8.91, 2.091, 13.567], [9.312, 0.175, 6.038], [7.271, 2.232, 13.309], [7.446, 5.385, 12.205], [2.816, 0.374, 14.789], [3.102, 7.544, 6.486], [7.665, 10.069, 12.921], [1.823, 5.93, 12.476], [2.576, 8.316, 11.475], [6.256, 9.418, 9.937], [5.95, 1.178, 15.981], [1.422, 10.242, 10.132], [10.424, 1.77, 9.556], [6.726, 5.426, 9.574], [5.852, 2.92, 12.947], [1.259, 4.335, 6.076], [4.125, 8.691, 8.621], [1.549, 5.728, 9.943], [7.865, 5.227, 7.293], [2.407, 1.551, 6.353], [9.488, 6.255, 14.013], [8.839, 6.318, 12.577], [0.943, 5.465, 8.499], [9.067, 4.085, 7.371], [7.748, 9.183, 9.342], [8.073, 7.71, 12.373], [0.387, 9.993, 7.902], [8.777, 9.187, 12.163], [4.728, 2.222, 15.902], [1.448, 0.438, 5.657], [9.537, 1.751, 12.079], [2.388, 0.351, 12.436], [7.754, 7.709, 8.591], [0.556, 3.723, 11.301], [8.077, 10.421, 8.357], [7.17, 4.435, 10.795], [3.755, 0.519, 13.476], [0.643, 8.482, 5.72], [5.111, 9.277, 6.281], [0.287, 9.986, 6.279], [4.492, 8.036, 7.164], [2.027, 2.975, 5.619], [0.948, 0.635, 8.903], [1.867, 4.512, 7.58], [4.628, 9.779, 12.93], [8.441, 9.426, 21.735], [6.169, 4.32, 17.468], [4.56, 9.419, 23.221], [5.913, 2.465, 19.268], [10.101, 0.692, 19.2], [1.573, 7.632, 17.925], [8.731, 0.75, 17.69], [2.02, 5.703, 17.42], [8.379, 9.306, 16.001], [4.777, 7.74, 19.02], [0.606, 0.664, 22.832], [2.075, 9.538, 17.455], [7.326, 0.677, 21.452], [8.767, 5.823, 19.609], [8.138, 6.04, 16.053], [5.857, 0.672, 22.846], [7.523, 5.983, 17.973], [3.198, 5.91, 21.741], [3.464, 9.345, 19.564], [1.751, 9.412, 23.26], [0.595, 9.305, 15.828], [4.56, 5.913, 23.223], [3.465, 5.99, 19.315], [1.752, 5.909, 23.26], [0.773, 2.387, 19.48], [7.005, 5.925, 23.274], [1.755, 2.41, 23.259], [0.794, 5.728, 19.215], [4.61, 4.169, 21.258], [0.608, 7.662, 22.837], [4.606, 0.667, 21.26], [0.607, 4.162, 22.836], [2.163, 2.356, 18.003], [3.309, 0.676, 17.763], [4.563, 2.421, 23.215], [6.385, 7.665, 17.622], [7.437, 2.51, 17.949], [10.447, 7.611, 19.225], [8.763, 4.081, 17.605], [4.758, 0.602, 19.172], [3.687, 5.893, 16.019], [10.12, 4.11, 19.15], [9.853, 0.676, 21.248], [3.424, 2.437, 19.64], [9.857, 7.67, 21.253], [4.61, 7.661, 21.263], [9.81, 9.425, 23.206], [5.857, 4.172, 22.848], [8.443, 5.925, 21.741], [9.038, 7.668, 17.83], [7.328, 7.673, 21.455], [7.006, 2.423, 23.268], [7.003, 9.423, 23.265], [8.719, 9.51, 19.611], [4.795, 4.277, 19.163], [5.98, 9.43, 19.365], [2.079, 0.662, 21.444], [9.812, 5.92, 23.214], [8.7, 2.428, 19.611], [8.441, 2.426, 21.737], [3.196, 9.413, 21.742], [0.765, 9.548, 19.126], [7.527, 9.329, 17.946], [9.773, 0.96, 14.478], [9.855, 4.174, 21.252], [2.084, 7.66, 21.451], [7.328, 4.179, 21.457], [2.08, 4.161, 21.446], [0.891, 3.894, 17.367], [9.814, 2.422, 23.208], [5.859, 7.669, 22.85], [3.196, 2.413, 21.738], [9.881, 6.013, 11.398], [4.103, 7.6, 15.388], [2.844, 7.824, 14.048], [9.674, 0.172, 16.141], [0.474, 6.131, 16.158], [5.969, 5.948, 19.401], [0.762, 0.89, 17.313], [1.01, 10.184, 13.988], [6.212, 9.336, 13.721], [5.793, -0.157, 15.168], [5.79, 7.518, 14.374], [4.575, 1.927, 13.128], [6.154, 0.607, 17.558], [4.832, 4.162, 15.945], [5.777, 6.041, 13.2], [3.455, 3.953, 17.574], [9.616, 4.707, 15.659], [9.519, 7.577, 15.699], [4.368, 6.467, 12.191], [3.857, 8.464, 17.014]]}, "run_times": ["melt and quench of 2 cells with the learned potential PET-MAD, 64 runs (164 atoms): 2,582 to 6,351 s each on 4 vCPUs (AMD EPYC, Intel Xeon).", "r²SCAN relaxation, 127 runs (164 atoms): 113 to 1,102 s each on 16 vCPUs (AMD EPYC, Intel Xeon).", "HSE06 single point, 4 runs (164 atoms): 692 to 893 s each on 16 vCPUs (AMD EPYC, Intel Xeon)."]}